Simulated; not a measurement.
{"material": "amorphous SiO₂/largely crystalline HfO₂ with an oxide layer of 75% Ta and 25% Mo", "family": "dipole layers between amorphous silica and largely crystalline hafnia", "design": {"dopant": "Mo", "codopant": "Ta", "share": 75}, "added_cations_1e14_per_cm2": {"Mo": 1.81, "Ta": 5.44}, "method": "Learned potentials made this structure. NEP89 quenched the two films, and PET-MAD relaxed them, and then, with every mass set to 25 u, melted the middle of the stack at 5000 K, held it at 3200 K for 4.5 ps, cooled it to 1400 K in 9 ps and then to 100 K, and relaxed it. r²SCAN at 500 eV (PAW, Γ point, dipole correction) then relaxed it for up to 12 steps, towards 0.12 eV/Å. Atoms tagged 0 stayed where the potentials put them, and those tagged 2 moved as one body. The undoped stacks' and crystalline oxides' values were calculated beforehand in the DFT code, with the same PAW files. A threshold shift is the vacuum step of a blank, which is the same stack with a layer of HfO₂, less this stack's.", "check_against_measurements": "This method missed its check: for six elements, differences between mean shifts were 0.32 V off, where 0.25 was allowed and predicting no change gives 0.44. That supports a large change's direction, and not its size. The other quantities are unchecked. No measured shift was compared for Mo.", "limits": "There is no silicon channel, gate metal or fixed charge, and the layer was put at the interface by hand. The potentials have no explicit long-range electrostatics. PET-MAD's energies favour large dipoles more than r²SCAN's do, so it probably exaggerates differences between layers. The slab's free faces can set its gap. The melt's height is fixed by an assumed volume for each oxide, which the added thickness mostly repeats.", "note": "This is one small glass. Its step scatters from glass to glass by 0.6 to 1.2 V, depending on the layer, so only the mean of many is a prediction. A state's shares are as the DFT code divides it among the atoms, and another division would give other shares.", "zero_of_the_shifts": "The blank only adds HfO₂ to HfO₂, which should shift nothing, yet its vacuum step lies 0.26 ± 0.05 V from that of the stack with no layer, for an unknown cause. So the zero of these shifts is unsure by about that much, and those from the blank were mostly more negative than the measured ones.", "threshold_shift_of_all_cells_V": {"mean": -0.332, "standard_error": 0.071, "cells": 123, "mean_from_the_stack_with_no_layer": -0.061}, "r2SCAN": {"vacuum_step_hafnia_less_silica_eV": -1.028, "slab_gap_eV": 2.808, "highest_filled_state_shares": {"O": 0.95, "Si": 0.0, "Hf": 0.05, "Ta": 0.0, "Mo": 0.0}, "lowest_empty_state_shares": {"O": 0.39, "Si": 0.0, "Hf": 0.07, "Ta": 0.0, "Mo": 0.54}, "threshold_shift_V": -0.899, "largest_force_left_eV_per_angstrom": 0.047, "dopants": {"Mo": {"effective_coordination_number": 4.25, "oxygen_bond_angstrom": 1.796, "share_of_its_oxygens_on_Si": 0.0, "share_of_its_oxygens_on_Hf": 0.89}, "Ta": {"effective_coordination_number": 4.63, "oxygen_bond_angstrom": 1.914, "share_of_its_oxygens_on_Si": 0.19, "share_of_its_oxygens_on_Hf": 0.62}}, "Si_O_Si_bridges": 45, "oxygens_on_one_Si": 6, "O_O_bonds": 0}, "structure_from_the_learned_potentials": {"cell_angstrom": [10.5, 10.5, 30.0], "elements": "O O O O Si O O Si Si Si O O Si O O O O Si Si O O O O O Si Si O Si O O O O O Si Si Si O Si Si Si Si O O O O O O Si O O O O O O O O O O Si Si Si O O Si O O Si O O O Si O O O O O Hf O O Hf O O O O Hf O O O O O O O Hf O Hf O Hf O O Hf O O Hf Hf Hf Hf O Hf Hf O O Hf O O Hf O O O O O O Hf Hf O Hf O O O O O Hf Hf Hf O O Hf O Hf O O Hf O O O Ta Ta Ta O O Ta O O O Mo O O O O O O O O Mo O O O O O O Ta O Ta O", "tags": "10110100000110001001000101100101011111111000110110010101111011101001000121111222212212211111221112221112111221121212212121112112121222221221122211111111111111111111111111111", "positions_angstrom": [[9.892, 7.465, 13.298], [8.428, 9.501, 7.406], [1.218, 2.362, 9.538], [10.172, 7.451, 15.944], [6.46, 1.243, 5.93], [7.336, 8.465, 9.743], [7.334, 5.438, 5.647], [0.918, 10.482, 6.444], [5.293, 10.36, 8.174], [8.407, 6.592, 6.105], [3.147, 2.494, 6.013], [9.694, 4.257, 12.695], [6.456, 8.213, 11.111], [2.041, 4.934, 5.983], [6.105, 4.55, 7.896], [6.341, 0.931, 7.522], [5.054, 10.453, 9.749], [0.314, 2.493, 8.256], [7.405, 8.448, 8.102], [1.878, 9.653, 10.217], [0.814, 1.424, 7.166], [8.409, 8.034, 5.274], [5.873, 8.886, 7.713], [4.643, 5.166, 10.112], [0.693, 5.272, 6.851], [4.372, 0.741, 10.965], [5.516, 1.49, 11.855], [3.574, 0.929, 6.058], [9.287, 2.164, 8.65], [5.602, 2.854, 9.679], [3.861, 0.274, 7.534], [3.697, 10.133, 11.968], [2.281, 0.068, 5.546], [0.589, 9.362, 9.257], [0.607, 4.787, 12.102], [8.895, 2.893, 12.353], [3.094, 3.685, 14.005], [1.07, 6.545, 9.668], [9.088, 1.234, 9.945], [2.958, 5.277, 13.702], [2.04, 9.926, 11.83], [7.872, 6.982, 7.597], [10.147, 10.115, 5.495], [5.003, 0.852, 5.26], [7.235, 7.104, 12.034], [0.148, 7.874, 9.671], [0.218, 3.897, 7.515], [6.548, 2.271, 10.853], [1.381, 0.909, 11.996], [9.927, 5.966, 6.08], [1.153, 6.205, 8.078], [4.974, 7.631, 10.78], [7.592, 0.254, 5.269], [1.608, 8.847, 12.9], [3.555, 4.084, 8.023], [9.696, 2.105, 11.175], [2.556, 6.754, 10.286], [7.437, 3.302, 11.715], [1.778, 2.162, 11.031], [6.264, 4.364, 6.265], [3.988, 6.369, 10.95], [9.893, 10.358, 9.731], [0.33, 5.505, 10.671], [4.898, 4.13, 8.937], [1.598, 3.542, 11.802], [6.743, 2.852, 5.815], [3.355, 4.049, 6.398], [3.316, 1.875, 10.612], [0.94, 9.397, 7.648], [4.732, 4.597, 5.709], [8.635, 9.6, 5.797], [7.512, 1.112, 10.231], [4.551, 9.63, 22.925], [0.527, 0.799, 20.708], [5.18, 3.148, 15.593], [3.293, 6.075, 15.097], [1.092, 3.951, 17.854], [7.32, 0.884, 24.685], [2.022, 9.628, 22.719], [0.78, 2.63, 24.307], [7.32, 7.886, 24.696], [6.48, 0.583, 14.741], [7.32, 4.379, 24.691], [4.877, 4.384, 24.733], [4.453, 1.072, 19.129], [4.876, 7.878, 24.736], [4.555, 2.632, 22.92], [8.551, 7.917, 21.15], [7.992, 0.875, 21.172], [8.656, 4.368, 21.126], [3.16, 4.271, 21.164], [3.895, 6.225, 19.831], [6.025, 2.631, 24.314], [9.798, 9.63, 22.928], [4.585, 4.214, 19.711], [4.734, 4.77, 17.738], [7.428, 2.776, 20.614], [4.878, 0.883, 24.736], [7.271, 6.139, 22.736], [6.024, 9.63, 24.317], [3.885, 1.05, 17.114], [3.463, 8.31, 21.025], [8.454, 0.565, 14.954], [0.775, 6.131, 24.31], [1.74, 2.455, 20.58], [1.742, 9.645, 20.463], [7.266, 4.722, 17.133], [3.437, 7.881, 23.204], [6.019, 6.132, 24.317], [0.925, 4.364, 19.948], [3.857, 0.956, 14.26], [8.684, 7.882, 23.218], [6.114, 2.175, 18.12], [7.27, 9.632, 22.732], [7.854, 6.14, 20.383], [4.554, 6.133, 22.917], [10.132, 4.384, 24.738], [5.651, 9.936, 19.651], [2.073, 7.884, 24.683], [10.11, 4.495, 16.777], [9.8, 6.134, 22.924], [1.94, 6.058, 20.487], [7.416, 9.506, 20.634], [3.152, 0.872, 20.905], [3.44, 4.382, 23.202], [5.444, 2.374, 20.428], [3.189, 2.77, 19.103], [2.027, 2.633, 22.719], [6.473, 4.667, 20.036], [2.073, 4.378, 24.676], [2.214, 10.36, 17.017], [3.442, 0.881, 23.202], [8.688, 4.383, 23.216], [10.133, 0.882, 24.736], [9.802, 2.634, 22.924], [0.778, 9.628, 24.309], [8.784, 9.926, 19.209], [8.69, 0.882, 23.214], [2.073, 0.879, 24.673], [2.064, 8.864, 15.777], [8.958, 6.047, 16.744], [2.024, 6.137, 22.723], [10.131, 7.879, 24.74], [7.275, 2.637, 22.73], [3.466, 5.881, 16.984], [8.106, 7.438, 13.694], [3.308, 2.336, 15.378], [8.696, 6.437, 18.661], [6.298, 9.479, 12.104], [4.548, 8.121, 19.461], [3.256, 9.699, 18.87], [1.704, 1.46, 15.888], [10.283, 10.083, 14.661], [6.57, 3.174, 16.712], [8.747, 2.184, 19.108], [7.82, 6.195, 15.027], [7.923, 2.384, 15.968], [1.944, 5.9, 18.13], [4.256, 7.525, 17.633], [8.798, 1.847, 13.542], [2.611, 3.947, 16.574], [0.841, 10.046, 18.479], [9.781, 0.79, 18.592], [3.873, 5.857, 12.49], [4.887, 8.693, 14.525], [1.01, 7.774, 20.386], [0.785, 2.102, 18.579], [1.416, 5.62, 13.242], [6.277, 7.578, 20.031], [5.264, 10.157, 13.676], [7.929, 9.081, 14.46], [0.596, 8.49, 14.597], [9.4, 0.642, 16.903]]}, "structure_after_r2SCAN": {"cell_angstrom": [10.5, 10.5, 30.0], "elements": "O O O O Si O O Si Si Si O O Si O O O O Si Si O O O O O Si Si O Si O O O O O Si Si Si O Si Si Si Si O O O O O O Si O O O O O O O O O O Si Si Si O O Si O O Si O O O Si O O O O O Hf O O Hf O O O O Hf O O O O O O O Hf O Hf O Hf O O Hf O O Hf Hf Hf Hf O Hf Hf O O Hf O O Hf O O O O O O Hf Hf O Hf O O O O O Hf Hf Hf O O Hf O Hf O O Hf O O O Ta Ta Ta O O Ta O O O Mo O O O O O O O O Mo O O O O O O Ta O Ta O", "tags": "10110100000110001001000101100101011111111000110110010101111011101001000121111222212212211111221112221112111221121212212121112112121222221221122211111111111111111111111111111", "positions_angstrom": [[9.957, 7.553, 13.224], [8.428, 9.501, 7.406], [1.239, 2.379, 9.526], [10.287, 7.475, 15.862], [6.46, 1.243, 5.93], [7.375, 8.502, 9.738], [7.334, 5.438, 5.647], [0.918, 10.482, 6.444], [5.293, 10.36, 8.174], [8.407, 6.592, 6.105], [3.147, 2.494, 6.013], [9.731, 4.284, 12.689], [6.5, 8.242, 11.106], [2.041, 4.934, 5.983], [6.105, 4.55, 7.896], [6.341, 0.931, 7.522], [5.081, 10.484, 9.747], [0.314, 2.493, 8.256], [7.405, 8.448, 8.102], [1.916, 9.678, 10.186], [0.814, 1.424, 7.166], [8.409, 8.034, 5.274], [5.873, 8.886, 7.713], [4.652, 5.19, 10.089], [0.693, 5.272, 6.851], [4.406, 0.78, 10.959], [5.545, 1.522, 11.858], [3.574, 0.929, 6.058], [9.287, 2.164, 8.65], [5.619, 2.872, 9.691], [3.861, 0.274, 7.534], [3.736, 10.172, 11.956], [2.281, 0.068, 5.546], [0.608, 9.376, 9.256], [0.647, 4.804, 12.098], [8.934, 2.922, 12.335], [3.212, 3.784, 13.938], [1.098, 6.565, 9.659], [9.106, 1.243, 9.951], [3.018, 5.366, 13.653], [2.092, 9.947, 11.794], [7.872, 6.982, 7.597], [10.147, 10.115, 5.495], [5.003, 0.852, 5.26], [7.287, 7.133, 12.012], [0.171, 7.89, 9.682], [0.218, 3.897, 7.515], [6.579, 2.298, 10.856], [1.409, 0.915, 11.976], [9.927, 5.966, 6.08], [1.153, 6.205, 8.078], [5.025, 7.673, 10.726], [7.592, 0.254, 5.269], [1.701, 8.843, 12.852], [3.555, 4.084, 8.023], [9.732, 2.134, 11.158], [2.594, 6.81, 10.237], [7.471, 3.331, 11.711], [1.797, 2.178, 11.019], [6.264, 4.364, 6.265], [4.024, 6.427, 10.896], [9.916, 10.369, 9.74], [0.384, 5.512, 10.662], [4.898, 4.13, 8.937], [1.624, 3.55, 11.804], [6.743, 2.852, 5.815], [3.355, 4.049, 6.398], [3.343, 1.907, 10.61], [0.94, 9.397, 7.648], [4.732, 4.597, 5.709], [8.635, 9.6, 5.797], [7.536, 1.125, 10.255], [4.608, 9.861, 22.851], [0.592, 0.993, 20.647], [5.277, 3.253, 15.54], [3.354, 6.215, 15.014], [1.241, 4.102, 17.796], [7.377, 1.115, 24.61], [2.079, 9.859, 22.644], [0.837, 2.861, 24.233], [7.377, 8.117, 24.622], [6.559, 0.625, 14.736], [7.377, 4.61, 24.616], [4.934, 4.615, 24.659], [4.52, 1.278, 19.065], [4.933, 8.109, 24.662], [4.612, 2.863, 22.846], [8.609, 8.14, 21.078], [8.056, 1.102, 21.095], [8.721, 4.584, 21.048], [3.238, 4.505, 21.094], [3.97, 6.445, 19.748], [6.082, 2.862, 24.239], [9.855, 9.861, 22.853], [4.657, 4.433, 19.635], [4.846, 4.965, 17.66], [7.496, 2.997, 20.531], [4.935, 1.114, 24.662], [7.328, 6.37, 22.661], [6.08, 9.861, 24.242], [3.937, 1.233, 17.057], [3.537, 8.516, 20.957], [8.535, 0.605, 14.94], [0.832, 6.362, 24.235], [1.797, 2.655, 20.524], [1.807, 9.836, 20.396], [7.38, 4.8, 17.099], [3.494, 8.112, 23.13], [6.076, 6.362, 24.242], [1.008, 4.558, 19.885], [3.933, 1.045, 14.242], [8.741, 8.113, 23.144], [6.205, 2.26, 18.052], [7.327, 9.863, 22.657], [7.919, 6.36, 20.312], [4.611, 6.364, 22.842], [10.189, 4.615, 24.664], [5.711, 10.148, 19.581], [2.13, 8.115, 24.608], [10.221, 4.591, 16.751], [9.857, 6.365, 22.849], [2.025, 6.258, 20.407], [7.476, 9.725, 20.561], [3.217, 1.09, 20.829], [3.497, 4.613, 23.127], [5.505, 2.603, 20.342], [3.246, 2.998, 19.024], [2.084, 2.864, 22.644], [6.537, 4.89, 19.976], [2.13, 4.609, 24.602], [2.283, 10.496, 16.948], [3.499, 1.112, 23.128], [8.745, 4.614, 23.142], [10.19, 1.113, 24.662], [9.86, 2.865, 22.85], [0.835, 9.859, 24.234], [8.86, 10.131, 19.162], [8.747, 1.113, 23.139], [2.13, 1.11, 24.598], [2.13, 8.973, 15.746], [9.044, 6.115, 16.697], [2.081, 6.368, 22.649], [10.188, 8.11, 24.666], [7.332, 2.868, 22.655], [3.571, 6.065, 16.902], [8.183, 7.49, 13.662], [3.39, 2.46, 15.338], [8.758, 6.606, 18.584], [6.334, 9.511, 12.097], [4.621, 8.336, 19.378], [3.33, 9.886, 18.8], [1.765, 1.601, 15.834], [10.367, 10.136, 14.609], [6.672, 3.263, 16.648], [8.819, 2.376, 19.024], [7.93, 6.218, 14.968], [8.011, 2.472, 15.892], [2.058, 6.059, 18.051], [4.344, 7.721, 17.559], [8.848, 1.862, 13.508], [2.736, 4.102, 16.489], [0.924, 10.22, 18.417], [9.868, 0.981, 18.541], [3.912, 5.952, 12.438], [4.94, 8.776, 14.538], [1.085, 7.974, 20.321], [0.867, 2.275, 18.531], [1.457, 5.651, 13.226], [6.358, 7.805, 19.944], [5.32, 10.226, 13.674], [8.003, 9.118, 14.464], [0.684, 8.544, 14.544], [9.491, 0.768, 16.849]]}, "run_times": ["melt and quench of 2 cells with the learned potential PET-MAD, 64 runs (173 atoms): 2,261 to 5,002 s each on 4 vCPUs (AMD EPYC, Intel Xeon).", "r²SCAN relaxation, 128 runs (173 atoms): 143 to 1,154 s each on 16 vCPUs (AMD EPYC, Intel Xeon).", "HSE06 single point, 4 runs (173 atoms): 465 to 1,065 s each on 16 vCPUs (AMD EPYC, Intel Xeon)."]}